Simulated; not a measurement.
{"series": "Interstitial C at the Frank partial of interstitial type in diamond-cubic elements", "what_changes": "the host", "about": "These values are gathered from the members' own records, and the series may have further members that aren't given here. A pair of members is compared in the methods that have both. The methods disagree on it if two put it in opposite orders, each by more than any stated margin, and it's otherwise too close to tell if one is within that margin. Signs are counted likewise. A percentage is null where the mean size is within the margin. Agreement between methods doesn't show that they're right.", "quantities": [{"quantity": "the binding energy at the best place found, with the Fermi level at mid-gap unless a note says otherwise, in eV (positive for attraction)", "methods_and_checks": ["Plane-wave PAW DFT, on periodic arrays of dislocations 1 to 4 nm apart. r²SCAN relaxed the structures, and the other methods are single points. This kind of calculation missed its small check against measurements. In Si, r²SCAN binds neutral O 44% and neutral B 90% more strongly than measured, and neutral Au 53% more weakly, though measurements average over sites. A weaker check of sites, mostly against images of nitride alloys, passed with 9 of 10: in eight cases in GaN, AlN and diamond (four from one experiment) r²SCAN puts the solute on the observed side of the core, as its size alone would, and in GaN it picks the dislocation that gathers more Al, but not the one that gathers more Mg. Binding energies in other hosts, and the charge levels, are unchecked."], "members": [{"member": "diamond", "note": "Its record lists doubts.", "r²SCAN": 10.51, "HSE06": 10.64, "dielectric-dependent r²SCAN hybrid": 10.8}, {"member": "Si", "r²SCAN": 2.61, "HSE06": 2.7, "dielectric-dependent r²SCAN hybrid": 2.63}], "agreement": {"margin": 0.03, "all methods": {"on_each_member's_sign": {"agree": 2, "disagree": 0}, "on_each_pair's_order": {"agree": 1, "disagree": 0}}, "HSE06 against r²SCAN": {"on_each_member's_sign": {"agree": 2, "disagree": 0}, "on_each_pair's_order": {"agree": 1, "disagree": 0}, "mean_difference": 0.11, "mean_absolute_difference_as_percent_of_the_mean_size": 1.7, "mean_absolute_difference_in_changes_between_members_as_percent_of_their_mean_size": 0.5}, "dielectric-dependent r²SCAN hybrid against r²SCAN": {"on_each_member's_sign": {"agree": 2, "disagree": 0}, "on_each_pair's_order": {"agree": 1, "disagree": 0}, "mean_difference": 0.155, "mean_absolute_difference_as_percent_of_the_mean_size": 2.4, "mean_absolute_difference_in_changes_between_members_as_percent_of_their_mean_size": 3.4}}}]}